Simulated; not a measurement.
{"material": "amorphous SiO₂/largely crystalline HfO₂ with an oxide layer of 50% In and 50% Li", "family": "dipole layers between amorphous silica and largely crystalline hafnia", "design": {"dopant": "Li", "codopant": "In", "share": 50}, "added_cations_1e14_per_cm2": {"In": 3.63, "Li": 3.63}, "method": "Learned potentials made this structure. NEP89 quenched the two films, and PET-MAD relaxed them, and then, with every mass set to 25 u, melted the middle of the stack at 5000 K, held it at 3200 K for 4.5 ps, cooled it to 1400 K in 9 ps and then to 100 K, and relaxed it. r²SCAN at 500 eV (PAW, Γ point, dipole correction) then relaxed it for up to 12 steps, towards 0.12 eV/Å. Atoms tagged 0 stayed where the potentials put them, and those tagged 2 moved as one body. The undoped stacks' and crystalline oxides' values were calculated beforehand in the DFT code, with the same PAW files. A threshold shift is the vacuum step of a blank, which is the same stack with a layer of HfO₂, less this stack's.", "check_against_measurements": "This method missed its check: for six elements, differences between mean shifts were 0.32 V off, where 0.25 was allowed and predicting no change gives 0.44. That supports a large change's direction, and not its size. The other quantities are unchecked. No measured shift was compared for In. No measured shift was compared for Li.", "limits": "There is no silicon channel, gate metal or fixed charge, and the layer was put at the interface by hand. The potentials have no explicit long-range electrostatics. PET-MAD's energies favour large dipoles more than r²SCAN's do, so it probably exaggerates differences between layers. The slab's free faces can set its gap. The melt's height is fixed by an assumed volume for each oxide, which the added thickness mostly repeats.", "note": "This is one small glass. Its step scatters from glass to glass by 0.6 to 1.2 V, depending on the layer, so only the mean of many is a prediction. A state's shares are as the DFT code divides it among the atoms, and another division would give other shares.", "zero_of_the_shifts": "The blank only adds HfO₂ to HfO₂, which should shift nothing, yet its vacuum step lies 0.26 ± 0.05 V from that of the stack with no layer, for an unknown cause. So the zero of these shifts is unsure by about that much, and those from the blank were mostly more negative than the measured ones.", "threshold_shift_of_all_cells_V": {"mean": -0.662, "standard_error": 0.074, "cells": 127, "mean_from_the_stack_with_no_layer": -0.394}, "r2SCAN": {"vacuum_step_hafnia_less_silica_eV": -0.419, "slab_gap_eV": 3.507, "highest_filled_state_shares": {"O": 0.95, "Si": 0.01, "Hf": 0.01, "In": 0.03, "Li": 0.0}, "lowest_empty_state_shares": {"O": 0.57, "Si": 0.04, "Hf": 0.1, "In": 0.27, "Li": 0.02}, "threshold_shift_V": -0.128, "largest_force_left_eV_per_angstrom": 0.339, "dopants": {"In": {"effective_coordination_number": 4.52, "oxygen_bond_angstrom": 2.111, "share_of_its_oxygens_on_Si": 0.39, "share_of_its_oxygens_on_Hf": 0.78}, "Li": {"effective_coordination_number": 3.38, "oxygen_bond_angstrom": 1.972, "share_of_its_oxygens_on_Si": 0.62, "share_of_its_oxygens_on_Hf": 0.54}}, "Si_O_Si_bridges": 40, "oxygens_on_one_Si": 16, "O_O_bonds": 0}, "structure_from_the_learned_potentials": {"cell_angstrom": [10.5, 10.5, 28.0], "elements": "O O Si Si O O O O O Si O O O Si Si Si O O Si O Si O O Si O Si O Si O O O O O O O Si Si O Si O Si Si Si O O O Si Si O Si O O O O Si O O Si O O O O O O Si O O O O O Si O Hf O O O O Hf Hf Hf O O O O O Hf O Hf O Hf O O O O Hf Hf O O Hf O O O Hf Hf Hf O O O O Hf O O Hf O O Hf Hf O O O O O O O O Hf O Hf O O O O Hf O O O Hf Hf O Hf O O Hf O In Li Li O O In Li In O O O O In O Li O", "tags": "0101110001010011111010110011101101100000001000010100000110111011010100112212122211112121211122221212111212221122211211221221111211121221222112121111111111111111", "positions_angstrom": [[4.548, 9.423, 6.146], [9.882, 3.512, 9.18], [1.286, 8.733, 8.755], [0.421, 2.364, 9.688], [5.081, 0.193, 13.63], [2.228, 4.156, 16.645], [8.358, 1.677, 8.316], [8.595, 7.397, 7.609], [8.01, 4.345, 7.421], [5.126, 5.989, 9.94], [7.079, 8.586, 5.656], [10.316, 1.458, 10.842], [4.397, 6.359, 8.533], [4.321, 5.8, 7.036], [7.153, 8.31, 10.912], [3.648, 3.518, 16.17], [8.504, 8.411, 9.998], [8.348, 4.645, 12.08], [9.538, 5.53, 11.449], [0.946, 1.65, 8.298], [9.331, 7.28, 9.072], [2.76, 8.645, 8.067], [6.274, 9.592, 11.316], [5.825, 3.06, 10.397], [8.089, 6.135, 5.43], [7.242, 4.876, 6.077], [7.433, 7.875, 12.558], [3.243, 2.031, 9.716], [9.195, 7.847, 14.678], [6.336, 0.711, 5.174], [6.201, 7.138, 10.318], [2.016, 7.639, 14.173], [6.229, 2.314, 7.213], [5.999, 4.559, 9.813], [0.188, 4.957, 14.169], [0.662, 1.818, 6.687], [0.393, 9.435, 6.08], [3.767, 2.085, 8.148], [6.037, 2.273, 5.616], [2.039, 2.406, 6.111], [8.977, 3.139, 7.885], [6.831, 1.205, 8.214], [2.446, 9.956, 11.36], [0.237, 0.528, 5.781], [6.647, 10.227, 7.593], [4.456, 2.57, 5.475], [3.451, 2.866, 6.73], [9.019, 8.082, 13.082], [1.895, 8.942, 5.638], [1.045, 4.172, 13.065], [9.952, 2.892, 6.602], [6.951, 3.549, 5.104], [3.434, 4.455, 7.013], [9.718, 8.455, 5.487], [8.378, 7.651, 6.022], [4.236, 2.93, 10.657], [1.918, 2.942, 10.064], [3.227, 8.516, 6.493], [2.576, 7.013, 16.916], [0.418, 4.687, 11.586], [3.195, 0.587, 10.418], [3.613, 6.975, 6.166], [6.169, 1.653, 9.627], [3.925, 5.839, 10.982], [6.135, 9.835, 6.096], [9.093, 5.924, 9.931], [0.512, 7.299, 8.931], [9.803, 6.932, 12.241], [0.296, 9.447, 7.693], [5.799, 5.492, 6.47], [7.678, 3.399, 12.856], [1.442, 9.269, 10.262], [1.587, 0.23, 21.366], [5.422, 8.985, 20.887], [5.019, 8.724, 15.166], [0.218, 0.234, 22.839], [7.818, 8.578, 17.405], [9.424, 1.98, 22.466], [1.586, 7.23, 21.365], [9.424, 8.979, 22.469], [3.75, 5.338, 18.698], [7.442, 2.407, 16.747], [0.928, 2.591, 13.246], [9.483, 9.564, 12.714], [5.467, 7.233, 22.845], [6.641, 4.325, 15.965], [8.279, 0.23, 22.895], [5.61, 5.473, 18.781], [2.699, 1.98, 21.082], [5.27, 8.771, 13.095], [9.444, 0.614, 18.316], [6.747, 3.993, 14.035], [0.219, 7.233, 22.84], [8.278, 3.731, 22.893], [4.171, 8.979, 22.47], [6.835, 7.231, 21.371], [6.521, 7.216, 19.274], [0.171, 5.486, 20.882], [4.285, 0.167, 15.536], [7.947, 1.981, 21.083], [1.623, 0.236, 19.067], [1.599, 7.352, 19.255], [6.136, 1.975, 18.337], [1.586, 3.731, 21.365], [2.217, 8.779, 17.933], [8.278, 7.23, 22.896], [5.467, 0.232, 22.844], [7.948, 5.482, 21.082], [4.185, 8.809, 18.176], [9.065, 1.121, 16.494], [7.949, 8.98, 21.083], [5.467, 3.732, 22.845], [4.171, 5.48, 22.471], [8.605, 2.171, 13.301], [1.364, 3.654, 19.191], [4.172, 1.979, 22.472], [10.283, 0.997, 12.816], [0.203, 8.608, 16.934], [0.172, 8.985, 20.882], [5.421, 5.485, 20.888], [4.915, 3.322, 17.305], [0.218, 3.732, 22.838], [3.026, 3.731, 22.893], [10.496, 5.923, 17.414], [2.579, 4.699, 12.926], [0.539, 1.846, 18.832], [6.705, 3.775, 19.164], [6.836, 0.23, 21.372], [6.774, 0.277, 19.266], [5.502, 0.445, 17.091], [10.13, 0.375, 14.979], [3.027, 0.23, 22.894], [9.146, 7.321, 16.614], [0.171, 1.985, 20.88], [2.7, 8.981, 21.079], [1.615, 10.462, 12.637], [9.423, 5.48, 22.467], [6.835, 3.731, 21.371], [5.42, 1.986, 20.887], [1.849, 5.558, 18.334], [5.881, 6.002, 16.823], [3.026, 7.23, 22.892], [6.088, 9.037, 18.487], [2.699, 5.481, 21.081], [0.921, 9.164, 14.934], [2.846, 4.312, 11.055], [6.129, 0.827, 12.109], [8.376, 5.271, 16.125], [10.353, 2.53, 16.936], [2.805, 6.8, 12.515], [9.518, 9.386, 19.296], [4.108, 6.842, 15.576], [4.697, 6.808, 13.494], [3.548, 8.841, 11.889], [3.558, 2.06, 15.508], [2.525, 9.898, 16.134], [10.475, 4.39, 16.045], [6.557, 2.783, 11.807], [4.584, 4.771, 13.399], [4.442, 4.613, 15.239]]}, "structure_after_r2SCAN": {"cell_angstrom": [10.5, 10.5, 28.0], "elements": "O O Si Si O O O O O Si O O O Si Si Si O O Si O Si O O Si O Si O Si O O O O O O O Si Si O Si O Si Si Si O O O Si Si O Si O O O O Si O O Si O O O O O O Si O O O O O Si O Hf O O O O Hf Hf Hf O O O O O Hf O Hf O Hf O O O O Hf Hf O O Hf O O O Hf Hf Hf O O O O Hf O O Hf O O Hf Hf O O O O O O O O Hf O Hf O O O O Hf O O O Hf Hf O Hf O O Hf O In Li Li O O In Li In O O O O In O Li O", "tags": "0101110001010011111010110011101101100000001000010100000110111011010100112212122211112121211122221212111212221122211211221221111211121221222112121111111111111111", "positions_angstrom": [[4.548, 9.423, 6.146], [9.885, 3.496, 9.18], [1.286, 8.733, 8.755], [0.43, 2.351, 9.676], [5.288, 0.38, 13.371], [2.737, 4.44, 16.347], [8.358, 1.677, 8.316], [8.595, 7.397, 7.609], [8.01, 4.345, 7.421], [5.194, 6.025, 9.918], [7.079, 8.586, 5.656], [10.363, 1.352, 10.749], [4.397, 6.359, 8.533], [4.321, 5.8, 7.036], [7.26, 8.34, 10.818], [4.161, 3.782, 15.92], [8.622, 8.435, 9.95], [8.56, 4.413, 11.795], [9.64, 5.488, 11.302], [0.946, 1.65, 8.298], [9.36, 7.271, 9.037], [2.76, 8.645, 8.067], [6.404, 9.659, 11.119], [5.811, 3.13, 10.372], [8.089, 6.135, 5.43], [7.242, 4.876, 6.077], [7.497, 7.972, 12.473], [3.236, 2.07, 9.703], [9.158, 7.783, 14.622], [6.336, 0.711, 5.174], [6.308, 7.166, 10.221], [1.395, 7.75, 13.633], [6.229, 2.314, 7.213], [6.034, 4.592, 9.722], [0.204, 4.919, 14.056], [0.662, 1.818, 6.687], [0.393, 9.435, 6.08], [3.767, 2.085, 8.148], [6.037, 2.273, 5.616], [2.039, 2.406, 6.111], [8.977, 3.139, 7.885], [6.831, 1.205, 8.214], [2.522, 9.984, 11.309], [0.237, 0.528, 5.781], [6.647, 10.227, 7.593], [4.456, 2.57, 5.475], [3.451, 2.866, 6.73], [9.126, 8.063, 13.026], [1.895, 8.942, 5.638], [1.131, 4.228, 12.962], [9.952, 2.892, 6.602], [6.951, 3.549, 5.104], [3.434, 4.455, 7.013], [9.718, 8.455, 5.487], [8.378, 7.651, 6.022], [4.222, 3.014, 10.586], [1.909, 2.964, 10.044], [3.227, 8.516, 6.493], [3.005, 7.375, 16.463], [0.606, 4.812, 11.458], [3.229, 0.615, 10.355], [3.613, 6.975, 6.166], [6.217, 1.705, 9.651], [4.079, 5.885, 11.051], [6.135, 9.835, 6.096], [9.119, 5.887, 9.813], [0.512, 7.299, 8.931], [9.717, 6.863, 12.132], [0.296, 9.447, 7.693], [5.799, 5.492, 6.47], [7.827, 3.311, 12.681], [1.483, 9.274, 10.254], [2.377, 0.626, 21.008], [6.212, 9.38, 20.528], [5.576, 8.994, 15.005], [1.008, 0.63, 22.48], [8.405, 9.39, 16.998], [10.214, 2.376, 22.108], [2.376, 7.626, 21.006], [10.214, 9.374, 22.11], [4.404, 5.891, 18.213], [7.944, 2.477, 16.691], [0.944, 2.644, 13.017], [9.617, 9.534, 12.668], [6.257, 7.629, 22.487], [7.206, 4.42, 15.904], [9.068, 0.626, 22.536], [6.266, 5.94, 18.475], [3.489, 2.376, 20.724], [5.458, 8.946, 12.936], [10.212, 0.818, 18.374], [7.377, 3.982, 14.051], [1.009, 7.629, 22.481], [9.068, 4.126, 22.535], [4.961, 9.374, 22.112], [7.625, 7.626, 21.013], [7.366, 7.643, 18.845], [0.961, 5.882, 20.523], [4.737, 0.435, 15.322], [8.737, 2.376, 20.724], [2.451, 0.582, 18.674], [2.261, 7.69, 18.921], [6.554, 2.307, 18.21], [2.376, 4.126, 21.007], [2.797, 9.097, 17.614], [9.068, 7.625, 22.537], [6.257, 0.628, 22.485], [8.737, 5.877, 20.724], [4.769, 8.947, 17.85], [9.408, 0.96, 16.608], [8.739, 9.375, 20.724], [6.257, 4.128, 22.487], [4.961, 5.875, 22.113], [8.508, 1.882, 12.899], [2.091, 4.006, 18.867], [4.962, 2.375, 22.114], [10.341, 0.988, 12.743], [0.593, 8.879, 16.699], [0.962, 9.38, 20.524], [6.211, 5.881, 20.529], [5.366, 3.568, 17.104], [1.008, 4.127, 22.479], [3.816, 4.127, 22.535], [11.048, 6.24, 17.147], [2.667, 4.772, 12.931], [1.26, 2.151, 18.454], [7.27, 4.185, 18.776], [7.626, 0.625, 21.013], [7.465, 0.65, 18.937], [5.836, 0.736, 17.013], [10.334, 0.502, 14.887], [3.816, 0.626, 22.535], [9.549, 7.584, 16.502], [0.961, 2.381, 20.522], [3.49, 9.376, 20.72], [1.75, 10.546, 12.604], [10.213, 5.876, 22.109], [7.625, 4.126, 21.013], [6.21, 2.381, 20.529], [2.422, 5.89, 17.963], [6.587, 6.341, 16.504], [3.816, 7.626, 22.534], [6.638, 9.476, 18.168], [3.489, 5.876, 20.722], [1.293, 9.429, 14.675], [2.85, 4.423, 10.995], [6.501, 0.91, 11.924], [8.872, 5.367, 16.248], [10.811, 2.59, 16.731], [2.838, 6.906, 12.559], [10.186, 9.657, 19.164], [4.824, 7.051, 15.584], [4.723, 7.075, 13.465], [3.651, 8.916, 11.825], [4.051, 2.322, 15.264], [2.975, 10.141, 15.765], [10.827, 4.512, 15.979], [6.439, 2.977, 11.846], [4.652, 5.005, 13.19], [5.032, 4.846, 15.039]]}, "run_times": ["melt and quench of 2 cells with the learned potential PET-MAD, 64 runs (160 atoms): 4,083 to 8,524 s each on 4 vCPUs (AMD EPYC).", "r²SCAN relaxation, 127 runs (160 atoms): 105 to 904 s each on 16 vCPUs (AMD EPYC, Intel Xeon).", "HSE06 single point, 4 runs (160 atoms): 442 to 1,433 s each on 16 vCPUs (AMD EPYC, Intel Xeon)."]}